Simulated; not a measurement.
{"formula": "CrTeS", "space_group": "P3m1", "property": "Bader charges", "method": {"name": "r²SCAN+rVV10, with Bader's analysis of the density", "program": "our DFT code", "known_error": "In our tests on over 100 crystals, our DFT code's and VASP's mean charges of an element differed by 0.01 e in the median, and by about 0.3 e at most, in perchlorates, where our DFT code's match a calculation with all the electrons."}, "notes": ["A Bader charge is not an oxidation state: in a salt it's usually smaller, and in an alloy it also counts how the atoms share the space.", "Our own script averages the atoms' charges, and gives any maximum of the density on a bond between two like atoms of a non-metal or metalloid to those atoms.", "Electrons between the atoms, as in an electride, count as an atom's unless the density has a maximum there.", "The values leave out spin–orbit coupling.", "The remaining notes are on the crystal's structure and ground state.", "Without a U, r²SCAN+rVV10 can turn an insulating sulfide or selenide with moments into a metal, as r²SCAN did GaV₄S₈ in our tests, though most such metals had no gap in HSE06 either.", "r²SCAN+rVV10 can give a metal moments that are too large, or that the real one lacks, and can choose the wrong order.", "r²SCAN's large moments on Cr made several metals' volumes over 5% too large in our tests."], "structure": {"cell": {"a": 3.476, "c": 6.317}, "sites": [["Cr", "1a", 0, 0, 0], ["Te", "1b", "1/3", "2/3", 0.304], ["S", "1c", "2/3", "1/3", 0.8152]], "relaxed_in": "r²SCAN+rVV10", "starting_structure": "a calculated one from the Alexandria database"}, "values": {"mean_charges_e": {"Cr": 1.2, "Te": -0.35, "S": -0.85}, "mean_basin_volumes_Å3": {"Cr": 10.4, "Te": 31.3, "S": 24.4}}, "ground_state": {"method": "r²SCAN+rVV10", "program": "our DFT code", "energy_above_hull_meV_per_atom": 114, "magnetic_order": "ferromagnetic"}, "run_times": {"this_property": ["Our DFT code, r²SCAN+rVV10 single point with Bader charges (3 atoms, 3,600 k-points, spin-polarised): 33 s on 16 vCPUs (AMD EPYC)."]}}